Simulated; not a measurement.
{"film": "amorphous In–Ga–Zn oxide (In:Ga:Zn = 1:4:1)", "defect": "two H in an oxygen vacancy", "series": "Pairs of H in oxygen vacancies in amorphous In–Ga–Zn oxide (In:Ga:Zn = 1:4:1), from site to site", "method": "Plane-wave PAW DFT in our DFT code, at the one k-point (¼, ¼, ¼) and at the film's own fixed lattice. r²SCAN found the structures, with the middle of a smooth cutoff at 330 eV in the searches and then at 540 eV. HSE06, DD-PBE0 and HISS are single points at those structures, at 510 eV. DD-PBE0 has 1/ε∞ = 0.294 of exact exchange, by the film's calculated ε∞, and HISS is a double range-separated hybrid. An even number of electrons was relaxed without spin, and then tested for a lower magnetic state in r²SCAN, but in the hybrids only at saddles with a narrow gap. \"HSE06, relaxed\" is no single point, but has each structure converged again in HSE06. At each charge DFT relaxed starting structures about the site, and for a full shell that stayed there a learned potential proposed more. The lowest form at the site was taken, which needn't be the lowest in the cell. Where hops were searched, it then settled, step by step, into any lower minimum that it reaches with its electrons kept, either over less than 0.2 eV or, if that minimum is no hop away, by a way no higher than its lowest hop. Values are for the settled form unless they say otherwise. At charge 0 only forms with both H on metals were searched, and others may lie lower. At +2, which was searched less widely, the pair is H₂, or one H on metal with a hydroxyl near it. A formation energy has the Fermi level at the conduction edge, counts O from ½O₂ and H from ½H₂ at rest, and has Kumagai and Oba's correction for a charge's images. A level (q/q′) is the Fermi level at which those charges tie. Levels are counted from the same method's conduction edge in the perfect cell, with its atoms at rest, so a negative one is in the gap and a positive one in the band. That edge is at Γ, from a 2×2×2 mesh. Electrons that spread over more than a quarter of the atoms are the band's, and give no value. Atoms' shares and charges, lengths and harmonic wavenumbers are r²SCAN's. A free energy adds the ideal gas and three modes for each atom that comes or goes, and no other change in the film's vibrations or edges. To see whether the glass itself had relaxed, each full shell's form was undone, with any missing O put back in the best of up to 25 holes. A form one hop away wasn't, and may include such a gain. It's the end of one of the lowest few hops, and others may end lower. In, Ga and Zn count as bonded to O within 2.65, 2.35 and 2.5 Å, and to H within 2.45, 2.2 and 2.25. A bond to O is broken or made if it passes that by 0.15 Å on both sides. Coordinates are in Å from the O, the vacant site, the H or the middle of two H.", "film's_making": "The film is modelled by 8 cubic, periodic and stoichiometric cells of 174 atoms, with no surface and no hydrogen of their own. A learned potential cooled each from a melt, at 10 K/ps from 1,900 to 700 K, at no pressure. r²SCAN relaxed the cells to zero pressure, though a cube keeps a shear stress of about 1 GPa, and aged them: it put a vacancy (neutral, and +2) or a proton at each O, or a hydride beside each metal atom, relaxed, undid that and relaxed again, and kept any form that was over 0.04 eV lower with no O–O or metal–metal bond. A wider search can still find lower ones. A sputtered or ALD film isn't made so, and its structure may differ.", "known_errors": "At 34 sites r²SCAN's search was repeated with twice the effort and another seed. Of their 60 forms, 49 kept their energy within 0.05 eV. Seven came out lower, by up to 0.4 eV (about 30% of r²SCAN's gap), and four higher, by up to 0.75. Forms in five compositions were relaxed again in cells eight times as large, in r²SCAN at the lower cutoff and with no new search. Some bare vacancies then gave their electrons to the band, and fell by 0.4 to 1.5 eV (30% of r²SCAN's gap or more), so the small cell can hold forms that a film wouldn't. They were all three neutral ones whose filled level lay within 0.3 eV of the conduction edge, three of 13 from there to 0.7, and seven of nine at +1 within 0.6, but none of 13 deeper forms. With electrons kept at the defect, 39 levels moved by 0.05 eV (root mean square; 4% of that gap), and 81 formation energies by 0.06, but 20 others, in which more than five atoms move over 0.5 Å, by 0.18 (15%). At the same structures, 16 r²SCAN levels differed in VASP by 0.04 eV, and 40 formation energies by 0.07 (root mean squares; 3 and 5% of the gap). From each method's conduction edge, 29 levels lay on average 0.57 eV higher in r²SCAN than in the RPA with G₀W₀'s edge, and 0.40 higher in HSE06 (19 and 14% of G₀W₀'s gap). DD-PBE0's and HISS's differed from the RPA's by 2 and 5% of it (root mean squares), though their gaps are 17% wider.", "lab_check": "We found no measured thermodynamic level or formation energy of this defect in an amorphous film, so those and their trends with composition are unchecked. HSE06's gap of amorphous InGaZnO₄ is 21% under measured ones, and DD-PBE0's and HISS's are 8 to 9% over.", "cell": {"atoms": "In12 Ga48 Zn12 O102", "side_Å": 12.91, "film's_density_g/cm³": 5.53}, "site": "cell 1, site 158 (InGa2), an O that was chosen at random, apart from its cell's others", "that_O_in_the_perfect_film": {"its_metals_(and_how_many_O_each_has)": "Ga at 1.83 Å (4 O), Ga at 1.87 Å (5 O), In at 2.25 Å (6 O)", "Bader_charge_e": -1.32, "electron's_potential_energy_over_the_mean_at_O_eV": 0.14}, "cell's_gap_eV": {"r²SCAN": 2.08, "HSE06": 3.2, "DD-PBE0": 4.34, "HISS": 4.18, "HSE06, relaxed": 3.25}, "calculated_static_permittivity_in_the_correction": 11.9, "charges": [{"charge": "+2", "starting_structures": "31, of which 1 went to another place or bonding", "hydrogen_is": "one H on metal and a hydroxyl", "hydrogen": [{"nearest_O_Å": 2.487, "its_metals": "Ga at 1.67 Å (4 O), Ga at 1.72 Å (4 O)", "other_H_Å": 3.659, "Bader_charge_e": -0.46}, {"nearest_O_Å": 1.008, "next_O_Å": 1.58, "between_those_O_Å": 2.57, "nearest_O's_metals": "Ga at 1.87 Å (4 O), Ga at 2.11 Å (6 O), Ga at 2.22 Å (5 O)", "other_H_Å": 3.659, "Bader_charge_e": 0.64}], "from_the_chosen_site_Å": 1.93, "film's_change": {"furthest_move": "O by 1.19 Å", "move_over_0.5_Å": "3 O and 1 Zn", "bonds_broken": "2 Ga–O and 1 Zn–O", "bonds_made": "1 In–O, 1 Ga–O and 1 Zn–O"}, "H's_wavenumbers_cm⁻¹": [2875, 1774, 1240, 1058, 821, 585], "formation_energy_eV": {"r²SCAN": 3.25, "HSE06": 3.64, "DD-PBE0": 4.67, "HISS": 4.79, "HSE06, relaxed": 3.71}, "of_which_the_images'_correction_in_r²SCAN_eV": 0.41, "to_add_for_a_free_energy_eV": {"for its O, against 0.2 bar of O₂": {"100 °C": -0.39}, "for its H, against 0.05 bar of H₂": {"100 °C": 0.75}, "note": "Those two gases can't be in equilibrium together. In H₂, water sets a far lower potential for O, which wasn't calculated."}}, {"charge": "+1", "starting_structures": "2, of which 1 gave electrons to the conduction band", "hydrogen_is": "H₂", "hydrogen": [{"nearest_O_Å": 2.547, "its_metals": "Ga at 1.87 Å (4 O)", "other_H_Å": 0.908, "Bader_charge_e": -0.18}, {"nearest_O_Å": 2.637, "its_metals": "Ga at 1.83 Å (4 O)", "other_H_Å": 0.908, "Bader_charge_e": -0.12}], "trapped_electrons": {"of_the_highest_filled_level": "Ga with 4 O has 13% (and gains 0.26 e), Ga with 4 O has 7% (and gains 0.12 e)", "closest_of_those_metals": "Ga–Ga at 4.40 Å, against 3.46 in the perfect film"}, "from_the_chosen_site_Å": 0.61, "film's_change": {"furthest_move": "Ga by 0.88 Å", "move_over_0.5_Å": "1 Ga", "bonds_made": "1 Ga–O"}, "trapped_electrons'_Kohn–Sham_level_eV": {"r²SCAN": -0.71, "HSE06": -1.34, "DD-PBE0": -2.37, "HISS": -2.01, "HSE06, relaxed": -1.4}, "formation_energy_eV": {"r²SCAN": 5.05, "HSE06": 5.35, "DD-PBE0": 5.93, "HISS": 6.18, "HSE06, relaxed": 5.39}, "of_which_the_images'_correction_in_r²SCAN_eV": 0.12}, {"charge": "0", "starting_structures": "35", "hydrogen_is": "two H on metals", "hydrogen": [{"nearest_O_Å": 2.562, "its_metals": "Ga at 1.57 Å (4 O)", "other_H_Å": 2.102, "Bader_charge_e": -0.44}, {"nearest_O_Å": 2.698, "its_metals": "Ga at 1.53 Å (4 O)", "other_H_Å": 2.102, "Bader_charge_e": -0.39}], "from_the_chosen_site_Å": 0.59, "film's_change": {"furthest_move": "Ga by 0.71 Å", "move_over_0.5_Å": "1 Ga and 3 O", "bonds_broken": "1 Zn–O"}, "atoms_within_3.5_Å_xyz": "H 0.74 -0.57 0.49; H -0.74 0.57 -0.48; Ga 1.98 0.22 -0.08; Ga -2.14 -0.03 -0.62; O 1.54 0.61 -1.93; O -2.38 -0.73 1.46; O 1.97 2.11 0.33; O 0.41 -2.50 -1.43; In -0.98 0.08 2.76; Ga 1.20 -1.17 -2.46; Ga 0.72 2.75 1.56; O -2.49 -1.85 -0.99; O 0.61 1.43 2.86; O -0.87 3.07 0.69; O 3.04 -0.03 1.46; O 2.84 -1.52 -1.14; O -0.56 -0.99 -3.23; O 0.42 -1.43 3.11; Ga 2.12 -1.33 2.37", "H's_wavenumbers_cm⁻¹": [2069, 1862, 835, 682, 617, 594], "formation_energy_eV": {"r²SCAN": 4.05, "HSE06": 3.99, "DD-PBE0": 4.04, "HISS": 4.26, "HSE06, relaxed": 3.99}, "to_add_for_a_free_energy_eV": {"for its O, against 0.2 bar of O₂": {"100 °C": -0.39}, "for its H, against 0.05 bar of H₂": {"100 °C": 0.64}, "note": "Those two gases can't be in equilibrium together. In H₂, water sets a far lower potential for O, which wasn't calculated."}}], "level_(+2/0)_from_the_conduction_edge_eV": {"r²SCAN": 0.4, "HSE06": 0.18, "DD-PBE0": -0.31, "HISS": -0.26, "HSE06, relaxed": 0.14}, "stable_charge_at_the_conduction_edge,_before_any_hop": {"r²SCAN": "+2", "HSE06": "+2", "DD-PBE0": "0", "HISS": "0", "HSE06, relaxed": "+2"}, "those_methods_agree_on_it": false, "formation_energy_of_this_site's_vacancy_with_no_H,_before_any_settling_elsewhere,_by_charge_eV": {"+2": {"r²SCAN": 4.5, "HSE06": 4.86, "DD-PBE0": 5.92, "HISS": 6.1, "HSE06, relaxed": 4.94}, "0": {"r²SCAN": 4.15, "HSE06": 4.01, "DD-PBE0": 4.12, "HISS": 4.49, "HSE06, relaxed": 4.01}}, "energy_of_filling_it_from_H₂,_for_each_H,_with_electrons_at_the_conduction_edge_eV": {"from charge 0 to 0": {"r²SCAN": -0.05, "HSE06": -0.01, "DD-PBE0": -0.04, "HISS": -0.11, "HSE06, relaxed": -0.01}, "from charge +2 to 0": {"r²SCAN": -0.23, "HSE06": -0.44, "DD-PBE0": -0.94, "HISS": -0.92, "HSE06, relaxed": -0.48}}, "note_on_the_runs": "A run of rough relaxations has up to four, with the time of all and the steps of the longest.", "run_times": ["rough r²SCAN relaxations of a search, in our DFT code, 33 runs (174 to 175 atoms): 123 to 1,370 s each on 4 vCPUs (AMD EPYC, Intel Xeon).", "relaxations with a learned potential, and not DFT, 2 runs (175 atoms): 4 to 5 s each on one shared H100.", "r²SCAN relaxation and single point, in our DFT code, 3 runs (175 atoms): 146 to 326 s each on 8 vCPUs (AMD EPYC).", "single points in HSE06, DD-PBE0, HISS, with the search for lower states, in our DFT code, 3 runs (175 atoms): 43 to 177 s each on one H100.", "HSE06 relaxation and single point, in our DFT code, 3 runs (175 atoms): 25 to 87 s each on one H100.", "r²SCAN force constants by finite differences, in our DFT code, 3 runs (174 to 175 atoms): 289 to 675 s each on 8 vCPUs (AMD EPYC, Intel Xeon).", "the molecule O₂ in each method, in our DFT code (2 atoms): 68 s on one H200.", "the molecule H₂ in each method, in our DFT code (2 atoms): 68 s on one H200.", "rough r²SCAN relaxations of a search, in our DFT code (174 atoms): 8 s on one H200.", "r²SCAN relaxation and single point, in our DFT code (174 atoms): 13 s on one H100.", "single points in HSE06, DD-PBE0, HISS, with the search for lower states, in our DFT code (174 atoms): 50 s on one H200.", "HSE06 relaxation and single point, in our DFT code (174 atoms): 20 s on one H200.", "single points in r²SCAN, HSE06, DD-PBE0, HISS, with the search for lower states, in our DFT code (174 atoms): 117 s on one H200.", "single points in HSE06, with the search for lower states, in our DFT code (174 atoms): 35 s on one H200."]}